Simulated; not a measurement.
{"formula": "Y2Ni4ZnGa3", "space_group": "P-4m2", "property": "Bader charges", "method": {"name": "r²SCAN, with Bader's analysis of the density", "program": "our DFT code", "known_error": "In our tests on over 100 crystals, our DFT code's and VASP's mean charges of an element differed by 0.01 e in the median, and by about 0.3 e at most, in perchlorates, where our DFT code's match a calculation with all the electrons."}, "notes": ["Sites are numbered by element in the order of the structure's list, and are given only where an element's atoms differ by 0.05 e or more.", "A Bader charge is not an oxidation state: in a salt it's usually smaller, and in an alloy it also counts how the atoms share the space.", "Our own script averages the atoms' charges, and gives any maximum of the density on a bond between two like atoms of a non-metal or metalloid to those atoms.", "Electrons between the atoms, as in an electride, count as an atom's unless the density has a maximum there."], "caution": "The crystal's structure or ground state is in some doubt; see the notes after the results.", "values": {"mean_charges_e": {"Y": 1.75, "Ni": -0.69, "Zn": -0.1, "Ga": -0.22}, "charges_of_unlike_sites_e": {"Ni1": -0.5, "Ni2": -0.5, "Ni3": -0.87, "Ga1": -0.12, "Ga2": -0.27}, "mean_basin_volumes_Å3": {"Y": 15.2, "Ni": 16.1, "Zn": 14.9, "Ga": 16.5}}, "structure": {"cell": {"a": 3.97, "c": 10.113}, "sites": [["Y", "2g", 0, 0.5, 0.2496], ["Ni", "1a", 0, 0, 0], ["Ni", "1b", 0.5, 0.5, 0], ["Ni", "2g", 0, 0.5, 0.6381], ["Zn", "1c", 0.5, 0.5, 0.5], ["Ga", "1d", 0, 0, 0.5], ["Ga", "2g", 0, 0.5, 0.872]], "relaxed_in": "r²SCAN", "starting_structure": "a calculated one from the Alexandria database"}, "ground_state": {"method": "r²SCAN", "program": "our DFT code", "energy_above_hull_meV_per_atom": 30, "magnetic_order": "antiferromagnetic", "kind_of_order_is_decided_in_this_method": false}, "notes_on_the_results": {"notes": ["The remaining notes are on the crystal's structure and ground state.", "The magnetic order is undecided, since the lowest states are too close to rank with confidence. DFT often gives a metal weak moments that the real one lacks, so this one's may not be real."]}, "run_times": {"this_property": ["Our DFT code, r²SCAN single point with Bader charges (20 atoms, 324 k-points, spin-polarised): 80 s on 16 vCPUs (AMD EPYC)."]}}